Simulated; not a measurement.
{"title": "Cl* + H* → HCl(g), at the two atoms of one dimer (Si–Cl and Si–H) on otherwise H-covered Si(001)-2×1, with one As atom just under the site", "sort": "recombinative desorption", "process": "epitaxy on Si from the vapour, or its doping, pretreatment or contamination", "equation": "Cl* + H* → HCl(g)", "surface": "H-covered Si(001)-2×1, with one As atom just under the site: rows of dimers, eight to a cell. Each dangling bond bears H, except at the reacting site. The site is the two atoms of one dimer (Si and Si), of which the first bears Cl and the second H. In the equation, * marks a group on the surface.", "series": [{"series": "recombinative desorption, as a guest atom changes (reaction: Cl* + H* → HCl(g); crystal: Si; face: (001)-2×1; cover of the other sites: H; at the two atoms of one dimer (Si–Cl and Si–H))", "what_changes": "a guest atom", "here": "with one As atom just under the site"}, {"series": "recombinative desorption, as the reaction changes (crystal: Si; face: (001)-2×1; cover of the other sites: H; site: the two atoms of one dimer; a guest atom: with one As atom just under the site)", "what_changes": "the reaction", "here": "Cl* + H* → HCl(g), at the two atoms of one dimer (Si–Cl and Si–H)"}, {"series": "recombinative desorption, as the cover of the other sites changes (reaction: Cl* + H* → HCl(g); crystal: Si; face: (001)-2×1; a guest atom: with one As atom just under the site; at the two atoms of one dimer (Si–Cl and Si–H))", "what_changes": "the cover of the other sites", "here": "H"}, {"series": "recombinative desorption, as the site changes (reaction: Cl* + H* → HCl(g); crystal: Si; face: (001)-2×1; cover of the other sites: H; a guest atom: with one As atom just under the site)", "what_changes": "the site", "here": "at the two atoms of one dimer (Si–Cl and Si–H)"}], "method": {"slab": "The slab has 7 atomic layers, and was built at the bulk's r²SCAN+rVV10 lattice constants. Its lowest two layers are held, as is the underside's ending of H. The top's reconstruction and cover were chosen, and weren't tested against others. For this record DFT relaxed all but the 64 held atoms of the slab's 160 (Si₁₁₁AsH₄₇Cl), in a periodic cell of 15.37 by 15.37 Å at 90° (2.36 nm²) that is 25 Å high.", "dft": "Plane-wave PAW DFT in our DFT code, with a cutoff of 510 eV (around which the plane waves fade out), the single k-point (0.25, 0.25), Gaussian smearing of 0.02 eV and a dipole correction. Each gas is one molecule in a box, at the same cutoff. Structures were converged on r²SCAN+rVV10's own forces, to 0.03 eV/Å unless a doubt says otherwise, by our optimiser, in which a learned potential only chooses the next point. Each energy is then a single point with a search for lower electronic states, magnetic ones included. The values in HSE06-D3(BJ), rev-vdW-DF2 and RPBE are such single points on r²SCAN+rVV10's structures, and not those methods' own minima or saddles. RPBE has no dispersion term, so can put a state that dispersion binds, as it does a large adsorbed molecule, far too high.", "search": "Paths were searched with the potential PET-MAD (PET-MAD-S 1.6, learned from r²SCAN without spin), with D3(BJ) added. From 3 choices of reacting atoms it relaxed 95 poses with the bonds half made, tried to climb from 3 of them to saddles, and drove the bonds from 10 other starts, and found 10 paths, repeats included. One of the lowest paths was then tried in DFT. Each saddle has a negative curvature in DFT, and was followed down on both sides. A lower path, or another reaction altogether, may exist.", "zero_point_terms": "They are harmonic, from the vibrations of 8 atoms at and around the reacting bonds, with all the others held. Each is for r²SCAN+rVV10's own states, and needn't suit a method whose value is between others.", "warnings": "The optimiser's points go through the program's interface for dynamics, which can warn of a trajectory's energy whenever the search jumps to an unrelated structure. A real change of electronic state at a given structure shows against its single point, and is then listed as a doubt."}, "known_errors": ["This sort of step missed our check against measurements. Against 6 measured barriers to the desorption of H₂ from Si, Ge and diamond, and of HCl and HBr from Ge, with zero-point terms added and the lowest of our mechanisms for each, r²SCAN+rVV10 was off by 0.33 eV on average (15% of their mean size), and too high in 4. On the same structures the error was 0.34 eV (15%) in HSE06-D3(BJ), 0.43 eV (19%) in rev-vdW-DF2, 0.49 eV (21%) in RPBE. Of 8 differences over 0.3 eV between those cases, r²SCAN+rVV10 had the right sign in 8, and was off by 0.63 eV (39%) on average. Most of the references rest on desorption peaks with an assumed prefactor, and are uncertain by about 15%. The largest misses, on diamond, are each for one mechanism. ", "In 94 random steps of this kind, a second search with two to four times the tries found a path more than 0.1 eV lower, or one with no barrier, in 6, where barriers averaged 1.0 eV. Six slower ones hadn't ended, and neither search can find a mechanism that wasn't among its routes.", "On our structures, mostly of non-metals, VASP's single points repeated 133 of r²SCAN+rVV10's barriers to 0.008 eV on average (1% of their mean size), and 159 reaction energies to 0.012 eV (1%). A finer k-mesh moved such values by under 0.01 eV on average (under 1%), and by 0.17 eV at most.", "Energies are electronic ones, extrapolated to no smearing, with no zero-point, thermal or entropy terms and no spin–orbit coupling. They hold for this slab and coverage, and the slab's size wasn't varied for this case."], "doubts": ["Some of these results are doubtful; see the notes after them."], "reacting_bonds": {"site_and_mechanism": "the two groups join and leave", "bonds_to_form": ["Cl160–H159"], "bonds_to_break": ["Si12–H159"], "bonds_free_to_break_or_stay": ["Si11–Cl160"]}, "outcome": "One saddle was found on the path. The path's largest rise is from the surface before the step to the products apart.", "values": [{"quantity": "barrier", "definition": "The energy of the saddle less that of the surface before the step.", "eV": {"r²SCAN+rVV10": 2.08, "HSE06-D3(BJ)": 2.11, "rev-vdW-DF2": 1.96, "RPBE": 1.93}, "agreement": "The slab's 3 methods with dispersion span 0.15 eV, or 7% of r²SCAN+rVV10's value.", "zero_point_term_to_add_eV": {"r²SCAN+rVV10": -0.12}}, {"quantity": "reverse barrier", "definition": "The energy of the saddle less that of the path's end.", "eV": {"r²SCAN+rVV10": 0.1, "HSE06-D3(BJ)": 0.25, "rev-vdW-DF2": 0.11, "RPBE": 0.24}, "agreement": "The slab's 3 methods with dispersion span 0.15 eV.", "zero_point_term_to_add_eV": {"r²SCAN+rVV10": -0.06}}, {"quantity": "largest rise", "definition": "Each method's own largest rise from one state to a later one, between the reactants and the products, among the states that it calculated. In r²SCAN+rVV10 it's from the surface before the step to the products apart.", "eV": {"r²SCAN+rVV10": 2.17, "HSE06-D3(BJ)": 2.11, "rev-vdW-DF2": 2.02, "RPBE": 1.93}, "agreement": "The slab's 3 methods with dispersion span 0.15 eV, or 7% of r²SCAN+rVV10's value.", "zero_point_term_to_add_eV": {"r²SCAN+rVV10": -0.08}}, {"quantity": "reaction energy", "definition": "The energy of the products apart less that of the surface before the step. It's negative where the step releases energy. The surface after is the lowest of 3 relaxed forms.", "eV": {"r²SCAN+rVV10": 2.17, "HSE06-D3(BJ)": 2.06, "rev-vdW-DF2": 2.02, "RPBE": 1.64}, "agreement": "The slab's 3 methods with dispersion agree on the sign, and span 0.15 eV, or 7% of r²SCAN+rVV10's value. RPBE, without dispersion, has the same sign as r²SCAN+rVV10.", "zero_point_term_to_add_eV": {"r²SCAN+rVV10": -0.08}}, {"quantity": "reaction energy before anything leaves", "definition": "The energy of the path's end less that of the surface before the step.", "eV": {"r²SCAN+rVV10": 1.98, "HSE06-D3(BJ)": 1.86, "rev-vdW-DF2": 1.85, "RPBE": 1.69}, "agreement": "The slab's 3 methods with dispersion agree on the sign, and span 0.13 eV, or 7% of r²SCAN+rVV10's value. RPBE, without dispersion, has the same sign as r²SCAN+rVV10.", "zero_point_term_to_add_eV": {"r²SCAN+rVV10": -0.06}}, {"quantity": "desorption energy of what leaves", "definition": "The energy of the products apart less that of the path's end. It includes the surface's relaxation afterwards, and no barrier to it was searched for.", "eV": {"r²SCAN+rVV10": 0.18, "HSE06-D3(BJ)": 0.2, "rev-vdW-DF2": 0.16, "RPBE": -0.05}, "agreement": "The slab's 3 methods with dispersion agree on the sign, and span 0.04 eV, or 22% of r²SCAN+rVV10's value. RPBE, without dispersion, has the opposite sign to r²SCAN+rVV10.", "zero_point_term_to_add_eV": {"r²SCAN+rVV10": -0.02}}], "rate_constants": {"about": "log₁₀ of rates in s⁻¹ over one saddle at one site, by harmonic transition-state theory. Each takes its method's energies, and r²SCAN+rVV10's quantum vibrations of the atoms that the zero-point terms cover, with those under 50 cm⁻¹ raised to that. The spread is that of the methods with dispersion. It isn't the whole error, since tunnelling, other paths, anharmonic motion and the other atoms' entropy are left out. None is given where a barrier is too low for the theory, or from a molecule that the method binds by under 3kT. They haven't been checked against measurements, and aren't rates of growth or etching.", "tables": [{"of": "From the surface before the step over the saddle.", "rates": [{"celsius": 400, "log10_per_second": {"r²SCAN+rVV10": -1.3, "HSE06-D3(BJ)": -1.5, "rev-vdW-DF2": -0.4, "RPBE": -0.2}, "spread_in_decades": 1.1}, {"celsius": 600, "log10_per_second": {"r²SCAN+rVV10": 2.2, "HSE06-D3(BJ)": 2.0, "rev-vdW-DF2": 2.9, "RPBE": 3.0}, "spread_in_decades": 0.9}, {"celsius": 800, "log10_per_second": {"r²SCAN+rVV10": 4.3, "HSE06-D3(BJ)": 4.2, "rev-vdW-DF2": 4.9, "RPBE": 5.0}, "spread_in_decades": 0.7}, {"celsius": 1000, "log10_per_second": {"r²SCAN+rVV10": 5.9, "HSE06-D3(BJ)": 5.8, "rev-vdW-DF2": 6.3, "RPBE": 6.4}, "spread_in_decades": 0.5}]}, {"of": "Backwards from the path's end over the saddle. The molecule can desorb instead, so this doesn't rank gases by how readily they react.", "rates": [{"celsius": 400, "log10_per_second": {"r²SCAN+rVV10": null, "HSE06-D3(BJ)": 11.0, "rev-vdW-DF2": null, "RPBE": null}}]}]}, "notes": ["HSE06-D3(BJ)'s values are less sure, since the program warned of the surface before the step (gap may close)."], "states": {"about": "All of these are r²SCAN+rVV10's, unless a key names another method. An atom's number is its place in the cell, and a bonded neighbour is any atom within about 1.3 times the sum of the covalent radii, which at a saddle can be a mere contact. Energies count from the surface before the step, with any arriving gas far away. An imaginary wavenumber is from DFT's curvature along a direction that the optimiser's model gave, so its size is a lower limit. Stiff vibrations are the harmonic ones above 1300 cm⁻¹, of the atoms around the reacting bonds alone. Bader's charges are left out where their basins were doubtful, and on a slab with covalent bonds between like atoms, where their signs can mislead. Löwdin's are on another scale, and are too positive by the electrons that their orbitals miss, as their mean shows. Atoms' moments are Hirshfeld's. A slab's gap and edges are those of the whole thin slab at its k-points, surface states and underside included, so they aren't the material's own. Those points omit Γ, so they can overstate even the slab's gap, and serve only to compare states. Where a molecule has no bound empty level, its LUMO is a state of its box. The dipole is the whole cell's, and is positive where its positive end is on top.", "in_order": [{"state": "the surface before the step", "is": "a minimum", "energy_eV": 0.0, "lengths_Å": {"Cl160–H159": 3.76, "Si12–H159": 1.49, "Si11–Cl160": 2.08}, "stiff_vibrations_per_cm": [2160], "bonded_neighbours_Å": {"Si11": "Cl160 2.08, Si27 2.32, Si12 2.38, As23 2.43", "Si12": "H159 1.49, Si28 2.34, Si24 2.36, Si11 2.38", "H159": "Si12 1.49", "Cl160": "Si11 2.08"}, "loewdin_charges_e": {"Si11": 0.41, "Si12": 0.14, "H159": -0.04, "Cl160": -0.24, "mean of all atoms": 0.04}, "moments_muB": {"cell": 1.0}, "gap_eV": {"r²SCAN+rVV10": 0.19, "HSE06-D3(BJ)": 0.34}, "band_edges_from_the_vacuum_eV": {"r²SCAN+rVV10": {"highest_filled": -3.73, "lowest_empty": -3.54}, "HSE06-D3(BJ)": {"highest_filled": -3.69, "lowest_empty": -3.35}}, "dipole_e_Å": 0.12}, {"state": "the path's start", "is": "a minimum", "energy_eV": 0.0, "lengths_Å": {"Cl160–H159": 3.76, "Si12–H159": 1.49, "Si11–Cl160": 2.08}}, {"state": "the saddle", "is": "a saddle", "energy_eV": 2.08, "lengths_Å": {"Cl160–H159": 1.62, "Si12–H159": 1.72, "Si11–Cl160": 3.37}, "angles_deg": {"Si12–H159–Cl160": 143, "Si11–Cl160–H159": 58}, "imaginary_wavenumber_per_cm": 608, "bonded_neighbours_Å": {"Si11": "Si27 2.36, Si12 2.40, As23 2.41", "Si12": "H159 1.72, Si24 2.36, Si28 2.37, Si11 2.40", "H159": "Cl160 1.62, Si12 1.72", "Cl160": "H159 1.62"}, "loewdin_charges_e": {"Si11": 0.15, "Si12": -0.05, "H159": 0.11, "Cl160": -0.42, "mean of all atoms": 0.04}, "moments_muB": {"cell": 1.0, "Si11": 0.58}, "gap_eV": {"r²SCAN+rVV10": 1.25, "HSE06-D3(BJ)": 1.58}, "dipole_e_Å": -0.46}, {"state": "the path's end", "is": "a minimum", "energy_eV": 1.98, "lengths_Å": {"Cl160–H159": 1.34, "Si12–H159": 2.2, "Si11–Cl160": 3.95}, "stiff_vibrations_per_cm": [2057], "bonded_neighbours_Å": {"Si11": "Si27 2.36, Si12 2.40, As23 2.42", "Si12": "Si24 2.38, Si28 2.38, Si11 2.40", "H159": "Cl160 1.34", "Cl160": "H159 1.34"}, "loewdin_charges_e": {"Si11": 0.11, "Si12": -0.19, "H159": 0.2, "Cl160": -0.26, "mean of all atoms": 0.04}, "moments_muB": {"cell": 1.0, "Si11": 0.59}, "gap_eV": {"r²SCAN+rVV10": 1.17, "HSE06-D3(BJ)": 1.48}, "dipole_e_Å": -0.31}, {"state": "the surface after the step", "is": "a minimum", "bonded_neighbours_Å": {"Si11": "Si27 2.41, Si12 2.43, As23 2.48", "Si12": "Si24 2.35, Si28 2.35, Si11 2.43"}, "loewdin_charges_e": {"Si11": -0.12, "Si12": 0.02, "mean of all atoms": 0.04}, "moments_muB": {"cell": 1.0, "Si12": 0.58}, "gap_eV": {"r²SCAN+rVV10": 1.09, "HSE06-D3(BJ)": 1.4}, "band_edges_from_the_vacuum_eV": {"r²SCAN+rVV10": {"highest_filled": -4.86, "lowest_empty": -3.77}, "HSE06-D3(BJ)": {"highest_filled": -5.0, "lowest_empty": -3.6}}, "dipole_e_Å": 0.05}, {"state": "the leaving gas", "is": "a molecule of HCl", "lengths_Å": {"Cl160–H159": 1.28}, "stiff_vibrations_per_cm": [2970], "bonded_neighbours_Å": {"H159": "Cl160 1.28", "Cl160": "H159 1.28"}, "loewdin_charges_e": {"H159": 0.28, "Cl160": -0.19, "mean of all atoms": 0.05}, "homo_lumo_gap_eV": {"r²SCAN+rVV10": 7.77, "HSE06-D3(BJ)": 8.29}}]}, "structures": {"about": "Positions in Å of the reacting groups and the atoms that hold them, with the vacuum along +z. The slab is periodic in its plane, so two bonded atoms may be printed a cell apart. The minima and saddles are r²SCAN+rVV10's.", "the path's start": "Si11 8.49 7.78 14.96; Si12 10.87 7.71 14.99; As23 7.79 5.76 13.79; Si24 11.45 5.76 13.80; Si27 7.80 9.64 13.75; Si28 11.44 9.62 13.76; H159 11.37 7.70 16.40; Cl160 7.64 7.60 16.84", "the saddle": "Si11 8.51 7.73 14.98; Si12 10.90 7.70 15.15; As23 7.81 5.78 13.75; Si24 11.42 5.81 13.82; Si27 7.79 9.61 13.76; Si28 11.43 9.58 13.81; H159 10.69 7.05 16.72; Cl160 9.78 6.03 17.59", "the path's end": "Si11 8.58 7.73 14.97; Si12 10.96 7.69 15.25; As23 7.82 5.79 13.73; Si24 11.42 5.85 13.82; Si27 7.80 9.61 13.77; Si28 11.41 9.54 13.81; H159 10.64 6.83 17.25; Cl160 10.10 6.07 18.22"}, "notes_on_the_results": {"doubts": ["The program warned of the electronic state or energy of the surface after the step (unconfirmed state)."]}, "run_times": ["relaxations with the learned potential PET-MAD and D3(BJ) (160 atoms): 38 s on 8 vCPUs (AMD EPYC).", "search for the step's paths with the learned potential PET-MAD and D3(BJ) (160 atoms): 2,853 s on 16 vCPUs (Intel Xeon).", "r²SCAN+rVV10 relaxation in our DFT code, with the learned potential PET-MAD choosing the steps, 4 runs (158 to 160 atoms): 339 to 689 s each on 16 vCPUs (AMD EPYC, Intel Xeon).", "r²SCAN+rVV10 single point in our DFT code, with a search for lower electronic states, 7 runs (158 to 160 atoms): 202 to 553 s each on 16 vCPUs (AMD EPYC, Intel Xeon).", "r²SCAN+rVV10 search for saddles and their ends in our DFT code, with the learned potential PET-MAD choosing the steps (160 atoms): 1,873 s on 16 vCPUs (AMD EPYC).", "r²SCAN+rVV10 relaxation of a molecule in our DFT code, with the learned potential PET-MAD choosing the steps (2 atoms): 25 s on 8 vCPUs (Intel Xeon).", "r²SCAN+rVV10 single point of a molecule in our DFT code, with a search for lower electronic states (2 atoms): 24 s on 8 vCPUs (Intel Xeon).", "rev-vdW-DF2 single point of a molecule in our DFT code, with a search for lower electronic states (2 atoms): 23 s on 8 vCPUs (Intel Xeon).", "RPBE single point of a molecule in our DFT code, with a search for lower electronic states (2 atoms): 11 s on 8 vCPUs (AMD EPYC).", "HSE06-D3(BJ) single point of a molecule in our DFT code, with a search for lower electronic states (2 atoms): 15 s on 8 vCPUs (AMD EPYC).", "rev-vdW-DF2 single point in our DFT code, with a search for lower electronic states (160 atoms): 231 s on 16 vCPUs (AMD EPYC).", "RPBE single point in our DFT code, with a search for lower electronic states (160 atoms): 231 s on 16 vCPUs (AMD EPYC).", "HSE06-D3(BJ) single point in our DFT code, with a search for lower electronic states (160 atoms): 23 s on one H200.", "rev-vdW-DF2 single points on 3 structures in our DFT code, with a search for lower electronic states (160 atoms): 507 s on 16 vCPUs (AMD EPYC).", "RPBE single points on 3 structures in our DFT code, with a search for lower electronic states (160 atoms): 372 s on 16 vCPUs (AMD EPYC).", "HSE06-D3(BJ) single points on 3 structures in our DFT code, with a search for lower electronic states (160 atoms): 56 s on one H200.", "r²SCAN+rVV10 force constants by finite differences in our DFT code, 4 runs (158 to 160 atoms): 1,223 to 2,127 s each on 16 vCPUs (AMD EPYC).", "r²SCAN+rVV10 force constants by finite differences in our DFT code (2 atoms): 35 s on 8 vCPUs (AMD EPYC)."]}